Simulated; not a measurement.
{"formula": "Sr4CaH10", "space_group": "R-3m", "property": "electric field gradients and quadrupole couplings", "method": {"name": "r²SCAN", "program": "dft", "known_error": "In our tests on 74 crystals, 83 quadrupole couplings of various elements lay typically 10% from the measured ones, and within 25% four times in five, though small ones can be far off."}, "notes": ["The gradients are for atoms at rest. Vzz is the tensor's principal value of largest size. A coupling is the size of eQVzz/h, for the isotope's tabulated quadrupole moment Q (Stone, IAEA, INDC(NDS)-0833, 2021). A site's number counts its element's sites in the structure's order.", "Our tests had no ²H."], "structure": {"cell": {"a": 4.087, "c": 49.899}, "sites": [["Sr", "6c", 0, 0, 0.2008], ["Sr", "6c", 0, 0, 0.3975], ["Ca", "3a", 0, 0, 0], ["H", "6c", 0, 0, 0.0468], ["H", "6c", 0, 0, 0.1499], ["H", "6c", 0, 0, 0.2518], ["H", "6c", 0, 0, 0.3473], ["H", "6c", 0, 0, 0.4485]], "relaxed_in": "r²SCAN", "starting_structure": "a calculated one from the Alexandria database"}, "values": {"sites": {"Sr1": {"Vzz_1e21_V_per_m2": 0.44, "asymmetry": 0.0, "isotope": "87Sr", "quadrupole_coupling_size_MHz": 3.27, "highest_NQR_line_MHz": 0.546}, "Sr2": {"Vzz_1e21_V_per_m2": -0.46, "asymmetry": 0.0, "isotope": "87Sr", "quadrupole_coupling_size_MHz": 3.38, "highest_NQR_line_MHz": 0.563}, "Ca": {"Vzz_1e21_V_per_m2": -0.73, "asymmetry": 0.0, "Vzz_axis": "along c (towards a neighbouring H)", "isotope": "43Ca", "quadrupole_coupling_size_MHz": 0.724, "highest_NQR_line_MHz": 0.155}, "H1": {"Vzz_1e21_V_per_m2": 0.041, "asymmetry": 0.0, "isotope": "2H", "quadrupole_coupling_size_MHz": 0.0028, "highest_NQR_line_MHz": 0.0021}, "H2": {"Vzz_1e21_V_per_m2": -0.008, "asymmetry": 0.0, "isotope": "2H", "quadrupole_coupling_size_MHz": 0.0005, "highest_NQR_line_MHz": 0.0004}, "H3": {"Vzz_1e21_V_per_m2": -0.01, "asymmetry": 0.0, "isotope": "2H", "quadrupole_coupling_size_MHz": 0.0007, "highest_NQR_line_MHz": 0.0005}, "H4": {"Vzz_1e21_V_per_m2": 0.008, "asymmetry": 0.0, "isotope": "2H", "quadrupole_coupling_size_MHz": 0.0006, "highest_NQR_line_MHz": 0.0004}, "H5": {"Vzz_1e21_V_per_m2": -0.01, "asymmetry": 0.0, "isotope": "2H", "quadrupole_coupling_size_MHz": 0.0007, "highest_NQR_line_MHz": 0.0005}}}, "ground_state": {"method": "r²SCAN", "program": "dft", "energy_above_hull_meV_per_atom": 36, "magnetic_order": "none"}, "notes_on_the_results": {"notes": ["The remaining notes are on the crystal's structure and ground state.", "At its size, the gap in r²SCAN is typically 20 to 40% too narrow, by our tests, and can be under half the real one."]}, "run_times": {"this_property": ["r²SCAN single point with electric field gradients (15 atoms, 196 k-points): 16 s on 4 vCPUs (Intel Xeon)."]}}